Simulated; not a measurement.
{"formula": "KAuPuS3", "space_group": "Cmcm", "property": "orbital make-up of the electronic states", "method": {"name": "r²SCAN+rVV10, with Löwdin's projections of the states", "program": "our DFT code", "known_error": "In our tests on 61 crystals, our DFT code and VASP agreed within 0.05 eV on a centre and 1 point on a share nine times in ten, but another choice of orbitals often changes a share by 10 to 60% of itself, and typically moves a centre by 0.1 eV, or by 0.3 for an early metal's d and 0.7 for a metal's p."}, "notes": ["Our DFT code projects the states on free atoms' orbitals, made orthogonal by Löwdin's method, and our own script averages over energy, so counts and shares are approximate.", "A shell's centre is the mean energy of the middle 80% of its filled states, over all its element's atoms, and its marks are the means around their 10% and 90% points. Its count includes its share of the bonds, so a formally empty shell has one too.", "Energies are from the valence-band top, and states are counted down to −12 eV, or −17 for K 3p, Pu 6d and S 3p. A shell may have gaps between its marks, so its centre is a mean and needn't be a level. Weight in a distant band can pull a mark far out, and the centre too.", "In reality the 5f states of Pu are much changed by spin–orbit coupling and by correlation, which are left out, so their figures are only a rough guide.", "The shares of the highest filled and the lowest empty state are means over any states that are degenerate with them. Those within 0.3 eV can differ, since a flatter band nearby can outweigh that state.", "The rest of the states lies in shells that aren't named, such as most elements' outer s, or in no orbital, as between the atoms. Most metals' empty p shells aren't projected on, so their neighbours' counts and shares take in part of that weight.", "The d shell of Pu is wide enough to take in part of the neighbours' states, so its weight in the filled states can be too high.", "These states are calculated without spin–orbit coupling, which would split Au 5d.", "The remaining notes are on the crystal's structure and ground state.", "A partly filled 5f shell has several states in r²SCAN, and a calculation can end in one that is up to 0.1 eV per atom above the lowest, with another gap and another ranking of the magnetic orders.", "r²SCAN puts the filled 5f levels of plutonium too high and the empty ones too low, so the real gap may be much wider than r²SCAN's.", "r²SCAN+rVV10 can choose the wrong magnetic order, or give one to a crystal that really has none."], "caution": "The crystal's structure or ground state is in some doubt; see the notes after the results.", "structure": {"cell": {"a": 4.083, "b": 13.878, "c": 10.33}, "sites": [["K", "4c", 0, 0.2654, 0.25], ["Au", "4c", 0, 0.5686, 0.25], ["Pu", "4a", 0, 0, 0], ["S", "4c", 0, 0.9418, 0.25], ["S", "8f", 0, 0.3725, 0.5347]], "relaxed_in": "r²SCAN+rVV10", "starting_structure": "a calculated one from the Alexandria database"}, "values": {"filled_shells": {"K 3p": {"electrons_per_atom": 6.0, "centre_eV": -13.61, "lower_mark_eV": -13.7, "upper_mark_eV": -13.3}, "Au 5d": {"electrons_per_atom": 9.5, "centre_eV": -3.87, "lower_mark_eV": -5.1, "upper_mark_eV": -1.3}, "Pu 6d": {"electrons_per_atom": 2.5, "centre_eV": null, "lower_mark_eV": null, "upper_mark_eV": -1.5}, "Pu 5f": {"electrons_per_atom": 5.1, "centre_eV": -1.37, "lower_mark_eV": -2.5, "upper_mark_eV": -0.5}, "S 3p": {"electrons_per_atom": 4.6, "centre_eV": -2.69, "lower_mark_eV": -5.0, "upper_mark_eV": -0.8}}, "shares_within_0.3_eV_of_the_valence_band_top_percent": {"Pu 5f": 67, "S 3p": 23, "Au 5d": 6, "Pu 6d": 2, "the rest": 3}, "shares_within_0.3_eV_of_the_conduction_band_bottom_percent": {"Pu 5f": 87, "S 3p": 7, "Au 5d": 2, "Pu 6d": 1, "the rest": 2}, "shares_of_the_highest_filled_state_percent": {"Pu 5f": 74, "S 3p": 18, "Au 5d": 6, "the rest": 1}, "shares_of_the_lowest_empty_state_percent": {"Pu 5f": 97, "Au 5d": 1, "the rest": 1}}, "ground_state": {"method": "r²SCAN+rVV10", "program": "our DFT code", "energy_above_hull_meV_per_atom": 5, "magnetic_order": "antiferromagnetic", "kind_of_order_is_decided_in_this_method": false}, "notes_on_the_results": {"notes": ["Part of Pu 6d lies far down, among the s bands, which pull its lower mark down to −12.7 eV, and can pull its centre too, which comes out at −4.96 eV, so neither is given as a value.", "The highest energy at which K 3p holds most of the states is −13.48 eV, with no empty range between that and the next filled states.", "The remaining notes are on the crystal's structure and ground state.", "The ground state's moments on plutonium are the spins alone, without the orbital moments that spin–orbit coupling brings. The real moments on plutonium, and their order, may be quite different, or they may vanish.", "The magnetic order is undecided, since the lowest states are too close to rank with confidence."]}, "run_times": {"this_property": ["Our DFT code, r²SCAN+rVV10 single point with density of states (24 atoms, 63 k-points, 336-point k-mesh for the density of states, spin-polarised): 2.5 min on 16 vCPUs (Intel Xeon)."]}}